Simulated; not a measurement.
{"material": "amorphous Al₆₇Y₃₃ oxide", "nominal_atomic_percent": {"Al": 26.8, "O": 60.0, "Y": 13.2}, "how_its_cells_were_made": "The learned potential PET-MAD-S 1.6 cooled 6 melts of about 100 atoms (starting temperature 3500 to 3900 K) at 78 to 85 K/ps, with its pressure corrected to DFT's, to 45% of their starting temperature, and then to 300 K in a few ps. VASP, in r²SCAN+rVV10 without spin, then relaxed each glass's atoms and volume at 0 K. Springs kept the hot anions from pairing. So fast a quench leaves more disorder than a real glass has, and the composition may really crystallise or unmix.", "cell": "Number 6 of 6. One cell's values scatter about the glass's.", "atoms_in_the_cell": {"Al": 27, "O": 60, "Y": 13}, "structure": {"method": "A learned potential's quench, last relaxed in r²SCAN+rVV10 by our DFT code.", "cubic_cell_side_angstrom": 10.521, "positions_angstrom": {"Al": [[9.93, 1.35, 7.39], [7.25, 5.73, 4.19], [10.35, 6.83, 3.51], [1.89, 5.93, 2.24], [4.35, 2.96, 8.1], [10.4, 9.6, 2.72], [10.35, 8.83, 6.09], [1.31, 7.28, 7.76], [6.48, 3.37, 2.87], [9.06, 3.21, 4.99], [2.91, 5.28, 8.61], [4.97, 0.11, 6.72], [9.01, 5.91, 6.24], [2.15, 0.21, 1.58], [0.92, 2.5, 9.61], [1.7, 1.2, 4.67], [10.17, 4.81, 8.92], [0.32, 8.03, 0.3], [7.97, 10.1, 7.82], [8.5, 7.64, 9.55], [4.75, 0.59, 3.77], [3.27, 8.04, 1.27], [9.91, 0.16, 10.24], [7.05, 4.88, 8.48], [8.61, 1.37, 2.34], [4.79, 10.46, 1.08], [4.94, 6.94, 3.7]], "O": [[4.24, 1.72, 6.88], [3.12, 6.91, 7.9], [4.22, 9.43, 7.69], [8.95, 6.37, 4.42], [4.86, 7.84, 0.55], [3.76, 6.59, 2.44], [5.97, 6.28, 8.69], [0.04, 3.93, 10.47], [9.43, 2.48, 3.44], [3.58, 4.42, 7.11], [6.49, 0.44, 7.63], [1.53, 8.83, 6.66], [1.57, 6.62, 3.88], [6.27, 10.24, 0.11], [3.78, 1.15, 2.0], [9.96, 7.86, 2.05], [2.41, 4.26, 2.03], [8.73, 10.21, 2.74], [7.59, 8.47, 8.3], [9.85, 6.52, 9.91], [0.9, 1.36, 6.25], [0.98, 0.63, 3.1], [10.43, 3.04, 8.15], [0.6, 0.79, 9.01], [9.4, 1.5, 0.78], [7.2, 6.02, 6.05], [6.58, 7.26, 3.28], [1.91, 2.94, 4.4], [6.05, 3.67, 7.64], [5.77, 0.19, 5.18], [2.63, 9.16, 2.48], [10.07, 4.44, 5.73], [5.27, 2.38, 3.97], [2.49, 3.05, 8.86], [4.34, 7.69, 5.14], [1.15, 5.44, 8.16], [7.47, 7.09, 0.37], [8.67, 2.06, 6.26], [5.05, 3.91, 1.9], [1.67, 1.83, 0.65], [3.32, 9.89, 0.14], [0.08, 5.31, 2.4], [0.1, 8.78, 4.34], [3.18, 0.25, 4.68], [7.33, 4.23, 10.13], [1.09, 8.34, 9.18], [8.7, 0.81, 8.89], [10.16, 7.21, 6.8], [4.98, 2.19, 9.62], [7.29, 4.95, 2.44], [7.07, 2.03, 1.89], [3.86, 5.0, 10.03], [9.24, 9.03, 10.29], [7.42, 3.75, 4.54], [8.71, 5.23, 7.98], [0.62, 9.86, 0.96], [5.26, 5.34, 4.45], [1.79, 7.1, 0.88], [9.41, 10.09, 6.81], [5.44, 9.88, 2.62]], "Y": [[3.58, 3.03, 0.5], [2.51, 8.6, 4.61], [5.61, 5.72, 0.64], [5.02, 6.16, 6.61], [7.08, 1.88, 10.07], [2.3, 9.98, 8.54], [3.76, 3.94, 3.72], [8.88, 5.33, 1.04], [6.48, 2.23, 5.97], [5.53, 8.53, 9.16], [7.25, 8.8, 1.89], [1.43, 3.57, 6.59], [0.61, 3.05, 2.19]]}}, "density": {"method": "The volume that VASP's r²SCAN+rVV10 gave after the learned potential's quench.", "known_error": "It was 4% from the measured density (root mean square) in 45 oxide glasses and dense films.", "g_per_cm3": 4.06}, "thermal_conductivity": {"method": "Calculated by the harmonic theory of Allen and Feldman, in r²SCAN+rVV10 without spin, by our plane-wave PAW DFT code. That relaxed the cell's atoms again at its volume, to 0.003 eV/Å, and found its force constants by perturbation theory, at 500 eV and Γ. They were interpolated to 4×4×4 wavevectors, with the long-ranged forces of the Born charges. A mode's diffusivity sums its couplings to the others by the heat flux, and we gave that sum's delta function a Gaussian's standard deviation of 1.4 meV, which is four spacings of the lower half of the modes. The modes have Bose–Einstein statistics, and the structure is frozen at every temperature. Anharmonicity, the long free paths of sound waves, any electrons' heat and a film's interfaces are left out.", "known_error": "It usually reads low, and it failed its check on films. For about 55 bulk oxide glasses at room temperature, it gave a median 0.8 of the measured value, and 0.65 to 1.1 for eight in ten. About a quarter of those were measured as diffusivities, which we multiplied by our own heat capacities. For 19 oxide and nitride films the median was 0.8 too, but that range was 0.5 to 1.6, and it predicted the changes between one laboratory's films no better than assuming none. In–Zn and In–Ga–Zn oxides read 0.45 to 0.75, and no oxide of Hf or Zr could be checked. Other temperatures are nearly unchecked, and the cold values can be much lower still, as Si₃N₄'s was at 100 K.", "at_300_k_w_per_m_k": 1.08, "along_x_y_and_z_at_300_k_w_per_m_k": [1.1, 1.08, 1.06], "by_temperature_w_per_m_k": {"100 K": 0.454, "150 K": 0.68, "200 K": 0.855, "250 K": 0.985, "300 K": 1.08, "400 K": 1.2, "500 K": 1.27, "600 K": 1.31}}, "dielectric_response": {"method": "Perturbation theory in r²SCAN+rVV10 by our DFT code, on a shifted 2×2×2 mesh, with the ions' part from the harmonic modes at Γ. One soft mode can dominate that part in a cell.", "known_error": "These weren't themselves checked against measurements. In 356 oxide cells both constants were a median 2% above those of a method in VASP, whose static constant erred by about 25% against measured oxides. That one was 1.6 to 1.8 times too high for five of nine films with much La or Zr, and only 0.4 to 0.6 of the four highest measured constants, those of Nb₂O₅, SrTa₂O₆, LaLuO₃ and a bismuth borate.", "electronic_dielectric_constant": 3.25, "static_dielectric_constant": 13.3, "mean_born_charges_e": {"Al": 2.79, "O": -2.04, "Y": 3.63}}, "run_times": ["r²SCAN+rVV10 relaxation, perturbation theory with a field and Allen–Feldman sums in our DFT code (100 atoms): 350 s on 16 vCPUs (AMD EPYC)."]}